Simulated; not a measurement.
{"formula": "Sr2CoB10", "space_group": "Pbam", "property": "altermagnetism and spin splitting", "method": {"name": "r²SCAN", "program": "dft", "known_error": "Its classing of a given order agreed with a second analysis for all 137 antiferromagnets in our tests, so it is as sure as the calculated order and structure."}, "notes": ["The remaining notes are on the crystal's structure and ground state.", "r²SCAN puts the magnetic metals Cr, Fe and Co too low in energy beside many of their compounds, so one that has been made can seem unstable, most of all where that element is among its competing phases.", "r²SCAN can give a metal moments that are too large, or that the real one lacks, and can choose the wrong order."], "values": {"is_altermagnet": false, "largest_spin_moment_within_a_sphere_μB": 0.95, "best_other_order_less_best_altermagnet_meV_per_magnetic_atom": -39}, "structure": {"cell": {"a": 5.692, "b": 11.311, "c": 4.253}, "sites": [["Sr", "4g", 0.1884, 0.3623, 0], ["Co", "2b", 0, 0, 0.5], ["B", "4h", 0.0283, 0.1858, 0.5], ["B", "4h", 0.1302, 0.5416, 0.5], ["B", "4h", 0.1659, 0.697, 0.5], ["B", "8i", 0.1951, 0.1116, 0.2045]], "relaxed_in": "r²SCAN", "starting_structure": "a calculated one from the Alexandria database"}, "ground_state": {"method": "r²SCAN", "program": "dft", "energy_above_hull_meV_per_atom": 64, "magnetic_order": "antiferromagnetic"}, "notes_on_the_results": {"notes": ["In the calculated order, spins are opposed in all of the Co–Co pairs at 4.25 Å and in all at 5.69 Å. The real crystal's pattern can be another.", "It isn't an altermagnet, since a translation takes one spin's atoms to the other's, which makes the two spins' bands the same at every k-point. Of the orders that were searched, the best altermagnet lies 39 meV per Co higher. That compares the best order of each sort on the structure and k-points of the search's rougher runs, and so leaves out what each gains by relaxing."]}}